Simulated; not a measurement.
{"property": "adsorption energy", "adsorbate": "PH3", "adsorbate_name": "phosphine", "adsorbate_formula": "H3P", "surface": "bare Rh(111)", "series": ["Adsorption of the hydrides of Si, P, S and Cl on bare Rh(111), changing the element", "Adsorption of the hydrides of group 15 on bare Rh(111), changing the element", "Adsorption of the compounds MH3 on bare Rh(111), changing the central atom M", "Adsorption of PH3 on the close-packed faces of bare metals, changing the metal"], "definition": "The energy of the slab with one adsorbate, less those of the relaxed clean slab and the free adsorbate, so that a negative one means binding. It has no zero-point, thermal or spin–orbit term.", "method": "Plane-wave PAW DFT in our DFT code, with a dipole correction and Gaussian smearing of 0.2 eV, extrapolated to none. r²SCAN+rVV10 relaxed the slabs at a cutoff of 570 eV with a shifted 2×2 mesh, and their energies are single points with a Γ-centred 3×3 mesh. rev-vdW-DF2, vdW-DF2 and RPBE each relaxed the lowest structure and its references again, with no search of its own (so a looser form may be lower in it) and with the slab scaled to its own lattice, at 510 eV (570 for vdW-DF2). VASP 6.6.1 repeated the main single points at 600 eV, from two starts of the spins and with a free moment. Its slabs had real-space projectors, and each of their starts began with a rough run in RPBE. The free adsorbate is in a box, at Γ with 0.01 eV of smearing. Our DFT code's cutoffs are the middle of a smooth edge, and its single points have its search for lower electronic states. The slab's runs have no spin, though r²SCAN+rVV10 would lower the clean one's free energy at this smearing by 0.10 eV by making it magnetic, which is probably an artefact.", "slab": "The slab was cut from the bulk crystal, with 4 atomic layers. The lowest 2 are held at the bulk's places. Its cell has 64 Rh, and one adsorbate on one side, which is 1.01 per nm².", "search": "The learned potential PET-MAD with D3 and another learned potential proposed poses from 208 starts and 48 further moves. DFT took a few steps in 10 trials, and went on to relax 5. The search was for the whole molecule, and didn't look for its reactions, whose products may lie much lower. Starts were put in contact, so a barrier may lie between the gas and a structure here.", "known_errors": "Against 16 measured energies of NH₃ and small organic molecules on Cu, Ag, Au and Pt, r²SCAN+rVV10 failed our check. It missed them by 0.22 eV on average (31% of their mean), always binding too strongly, and changes between like cases by 0.22 eV (42%). The other methods' errors in the energies were 11% in rev-vdW-DF2, 34% in vdW-DF2 and 55% in RPBE (4 cases). None of those adsorbates had P. Against the RPA on its own structures, on Cu, Ru, Mo and TiN, r²SCAN+rVV10 bound molecules more strongly by 0.42 eV on average (44%, in 38 cases), and atoms and radicals by 0.45 eV (12%, in 17). rev-vdW-DF2 did so by 21% and 13%. In 70 random cases, two searches that were at least as thorough as this one differed by over 0.05 eV in five (by up to 1.2 eV, or about 50%), and in a sixth only one of them found a minimum with the molecule whole. So a lower structure is missed in a few per cent or more. In 25 cases, 1.3 to 2 times the area moved the energy by 0.02 eV on average (1%), and 0.19 at most. On ten metallic faces two more held layers moved CO's and O's energies by 0.06 eV on average (2%), and by 0.13 at most.", "adsorption_energy_eV": {"r²SCAN+rVV10": -1.96, "rev-vdW-DF2": -1.72, "vdW-DF2": -1.24, "RPBE": -1.17, "r²SCAN+rVV10 in VASP": -1.96}, "agreement": "The 4 functionals agree on the sign. They span 0.79 eV, or 40% of r²SCAN+rVV10's value.", "lower_product_from_another_start": {"about": "So in r²SCAN+rVV10 the whole adsorbate is at best metastable. The barrier to this wasn't calculated and may be high, and other products may lie lower.", "binding": "It is split into HP (bonded to the surface's Rh) and 2 × H (bonded to the surface's Rh). Within the adsorbate 2 P–H bonds opened.", "energy_from_the_same_zero_eV": {"r²SCAN+rVV10": -3.64, "rev-vdW-DF2": -3.22, "vdW-DF2": -1.92, "RPBE": -2.49}}, "log10_of_the_desorption_rate_per_s": {"about": "Only an estimate, which takes the binding energy for the barrier. Its prefactor of 1e15 per second is assumed, and could be off by two or three powers of ten. Each 0.1 eV of error in the energy is about another, and r²SCAN+rVV10 mostly binds too strongly, so the true rate is probably higher, and may lie outside the range. A reaction may come first.", "150 °C": {"r²SCAN+rVV10": -8, "range_over_the_functionals": [-8, 1]}, "300 °C": {"r²SCAN+rVV10": -2, "range_over_the_functionals": [-2, 5]}}, "in_r²SCAN+rVV10": {"geometry": {"about": "A bond here is a distance within 0.4 Å of the sum of two covalent radii, or 0.3 Å with H.", "binding": "Its P is bonded to 1 Rh of the surface.", "bonds_to_the_surface": {"adsorbate P (which had bonds to 3 H) to surface Rh": {"ang": [2.19], "bond_index_ICOBI": [0.65]}}, "height_of_its_lowest_P_over_the_outermost_Rh_ang": 2.34, "its_most_changed_bonds_free_and_adsorbed_ang": {"P–H": [[1.419, 1.413], [1.419, 1.413], [1.419, 1.413]]}, "angles_free_and_adsorbed_deg": {"at its bonded P": [[92.8, 92.8, 92.8], [98.5, 98.5, 98.5]]}, "largest_move_in_the_slab_but_for_H_ang": {"Rh": 0.15}, "shortest_distance_to_its_periodic_images_ang": 8.57}, "parts_of_the_energy_eV": {"straining_the_slab": 0.1, "straining_the_adsorbate": 0.06, "joining_the_two_in_those_shapes": -2.12}, "rVV10's_term_within_the_whole_eV": -0.24, "bader_charges_e": {"net_on_the_adsorbate's_atoms": 0.28, "at_its_closest_bonds_before_and_after": {"adsorbate P (which had bonds to 3 H)": [1.52, 1.83], "surface Rh": [-0.06, -0.14]}}, "dipole_of_the_free_adsorbate_debye": 0.64, "work_function_clean_and_covered_eV": [5.23, 4.55], "d_band_centre_of_the_clean_site_from_the_fermi_level_eV": {"Rh": -1.91}, "vibrations": {"about": "Harmonic and unscaled. The slab is fixed but for atoms bonded to the adsorbate (unless 6.5 or more times as heavy as their partner), so some modes are partly the slab's. The zero-point change is with all of it fixed. The adsorbed list has only modes with over 12% of their kinetic energy on the adsorbate. Modes against the surface are rough, and those under 100 cm⁻¹ aren't listed.", "free_per_cm": [2404, 2403, 2392, 1132, 1132, 1000], "adsorbed_per_cm": [2404, 2403, 2402, 1101, 1100, 1004, 542, 542, 373, 111], "change_of_zero_point_energy_on_adsorption_eV": 0.09}, "structure": {"about": "In Å, from the slab's nearest atom, with z along the outward normal.", "cell_ang": [[10.714, 0.0, 0.0], [-5.357, 9.279, 0.0], [0.0, 0.0, 23.0]], "adsorbate": ["P -0.02 0.01 2.19", "H -0.06 1.25 2.87", "H -1.08 -0.63 2.87", "H 1.06 -0.57 2.89"], "nearest_atoms_of_the_slab": ["Rh 0.00 0.00 0.00", "Rh -1.35 2.34 -0.16", "Rh -1.35 -2.33 -0.16", "Rh -2.70 0.00 -0.15", "Rh 2.69 0.00 -0.16", "Rh 1.34 2.33 -0.16", "Rh 1.35 -2.33 -0.16", "Rh 0.00 4.64 -0.16", "Rh -4.02 -2.32 -0.16", "Rh 4.02 -2.32 -0.16"]}}, "as_the_other_functionals_relaxed_it": {"rev-vdW-DF2": {"lattice_longer_by_percent": 0.6, "bond_from_its_P_to_Rh_ang": 2.22}, "vdW-DF2": {"lattice_longer_by_percent": 4.3, "bond_from_its_P_to_Rh_ang": 2.27}, "RPBE": {"lattice_longer_by_percent": 1.7, "bond_from_its_P_to_Rh_ang": 2.23}}, "orbital_levels_from_the_vacuum_eV": {"about": "An empty level within 1.2 eV of the vacuum is left out.", "r²SCAN+rVV10": {"free_adsorbate": {"highest_filled": -6.95}}}, "runs_below": "They are those on the slab with its adsorbate, and any that ran out of memory. The references' had like inputs, and are left out with their warnings. The first steps were stopped after six on purpose, which our DFT code can call a failure.", "run_times": ["relaxations with a learned potential, and not DFT (68 atoms): 23 s on one shared H100.", "search for poses with the learned potential PET-MAD-S 1.6.0 and D3 (68 atoms): 673 s on 16 vCPUs (AMD EPYC).", "r²SCAN+rVV10 first steps from several poses in our DFT code, 4 runs (68 atoms): 353 to 1,697 s each on 8 vCPUs (AMD EPYC, Intel Xeon).", "r²SCAN+rVV10 relaxation in our DFT code, 4 runs (68 atoms): 66 to 404 s each on 8 vCPUs (AMD EPYC, Intel Xeon).", "r²SCAN+rVV10 forces at displaced structures, for vibrations, in our DFT code (68 atoms): 5,010 s on 8 vCPUs (Intel Xeon).", "r²SCAN+rVV10 single point in our DFT code, 3 runs (68 atoms): 288 to 584 s each on 8 vCPUs (AMD EPYC).", "rev-vdW-DF2 relaxation in our DFT code, 2 runs (68 atoms): 88 to 193 s each on 8 vCPUs (AMD EPYC, Intel Xeon).", "rev-vdW-DF2 single point in our DFT code, 2 runs (68 atoms): 97 to 143 s each on 8 vCPUs (Intel Xeon).", "vdW-DF2 relaxation in our DFT code, 2 runs (68 atoms): 93 to 102 s each on 8 vCPUs (AMD EPYC).", "vdW-DF2 single point in our DFT code, 2 runs (68 atoms): 79 to 157 s each on 8 vCPUs (AMD EPYC, Intel Xeon).", "RPBE relaxation in our DFT code, 2 runs (68 atoms): 74 to 172 s each on 8 vCPUs (AMD EPYC, Intel Xeon).", "RPBE single point in our DFT code, 2 runs (68 atoms): 68 to 94 s each on 8 vCPUs (AMD EPYC)."]}